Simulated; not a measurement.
{"formula": "Zr2Ni2Si3", "space_group": "Cmcm", "property": "relaxed structure and formation energy", "method": {"name": "r²SCAN", "program": "dft", "known_error": "On alloys and other crystals with few anions or none in our tests, it missed measured formation enthalpies by 0.05 eV per atom and volumes by 1.5% on average. Its competing phases and elements may have used one too. Put on one zero, their energies agreed within 0.13 meV per atom in nine of ten, but about one magnetic run in fifty ended in another state."}, "notes": ["A learned potential took the relaxation's first steps, and DFT finished it. No distortion of lower symmetry was looked for, except any that an order of spins or orbitals brings, so the crystal may be unstable against one.", "The hull is built from a list of measured and predicted phases of these elements, in the same method. Most of those were relaxed by a learned potential and then loosely by DFT, which in a few left the potential's cell as it was.", "In our tests the cohesive energies of 22 transition metals missed by 0.4 eV per atom on average, and a compound carries its elements' errors in proportion.", "The states at the Fermi level are averaged over about 0.1 eV.", "A label such as Zr1 counts that element's sites, in the structure's order.", "The formation energy is relative to ω-Zr (lower in r²SCAN than its usual form), ferromagnetic fcc Ni and diamond Si.", "Our list of phases has no other structure of this formula, so none was compared."], "values": {"formation_energy_eV_per_atom": -0.835, "energy_above_hull_meV_per_atom": 48, "cohesive_energy_eV_per_atom": 5.79, "band_gap_eV": 0.0, "states_at_fermi_level_per_eV_per_atom": 0.36, "unenhanced_sommerfeld_coefficient_mJ_per_K2_per_mol_of_atoms": 0.84, "density_g_per_cm3": 6.22, "volume_Å3_per_atom": 14.65, "magnetic_order": "none", "dimensions_of_bonding": 3, "is_polar": false, "nearest_neighbours_Å": {"Ni–Si": 2.25, "Zr–Si": 2.72}, "neighbours": {"Zr1": "9 Si (4 at 2.79, 1 at 2.82 and 4 at 2.99 Å), 4 Ni at 3.29 Å and 5 Zr (1 at 3.43 and 4 at 3.64 Å)", "Zr2": "6 Si (4 at 2.72 and 2 at 2.81 Å), 6 Ni (2 at 2.80 and 4 at 2.82 Å) and 3 Zr (1 at 3.43 and 2 at 3.64 Å) [2 more Si at 3.39 Å]", "Ni": "4 Si (1 at 2.25, 2 at 2.35 and 1 at 2.40 Å), 3 Ni (1 at 2.51 and 2 at 2.77 Å) and 3 Zr (1 at 2.80 and 2 at 2.82 Å)", "Si1": "6 Ni (4 at 2.35 and 2 at 2.40 Å) and 3 Zr (2 at 2.81 and 1 at 2.82 Å)", "Si2": "1 Ni at 2.25 Å, 2 Si at 2.31 and 2.40 Å and 6 Zr (2 at 2.72, 2 at 2.79 and 2 at 2.99 Å)"}, "lowest_mixture_of_other_formulas": [{"formula": "ZrNi2Si2", "space_group": "I4/mmm", "share_of_atoms": 0.714, "formation_energy_eV_per_atom": -0.844, "structure_is_from": "the Materials Project"}, {"formula": "ZrSi", "space_group": "Cmcm", "share_of_atoms": 0.286, "formation_energy_eV_per_atom": -0.98, "structure_is_from": "the Materials Project"}], "energy_above_that_mixture_meV_per_atom": 48}, "structure": {"cell": {"a": 3.863, "b": 16.564, "c": 6.412}, "sites": [["Zr", "4c", 0, 0.0517, 0.25], ["Zr", "4c", 0, 0.8447, 0.25], ["Ni", "8f", 0, 0.3063, 0.554], ["Si", "4c", 0, 0.2218, 0.25], ["Si", "8f", 0, 0.4347, 0.0627]], "relaxed_in": "r²SCAN", "before_relaxation": {"source": "a calculated one from the Alexandria database", "space_group": "Cmcm", "cell": {"a": 3.881, "b": 16.669, "c": 6.462}, "sites": [["Zr", "4c", 0, 0.0519, 0.25], ["Zr", "4c", 0, 0.8455, 0.25], ["Ni", "8f", 0, 0.3065, 0.5544], ["Si", "4c", 0, 0.2223, 0.25], ["Si", "8f", 0, 0.4349, 0.0627]]}}, "notes_on_the_results": {"notes": ["The relaxed crystal is itself among the listed phases, one from Alexandria.", "No lower state came from starting with parallel or opposed spins."]}, "run_times": {"relaxation_and_ground_state": ["The learned potential PET-OMat, first guess at the structure, which DFT may not use (14 atoms): 9 s on 4 vCPUs (AMD EPYC).", "r²SCAN single point, 12 runs: from 6 s (14 atoms, 192 k-points, light settings) to 2.3 min (28 atoms, 100 k-points, spin-polarised, light settings) on 4 vCPUs, summing to 6.1 min.", "r²SCAN single point (28 atoms, 96 k-points, spin-polarised, light settings): 4 s on one H100 GPU.", "r²SCAN relaxation (14 atoms, 200 k-points, 5 steps): 38 s on 4 vCPUs (Intel Xeon).", "r²SCAN single point with band energies (14 atoms, 240 k-points, bands at 217 k-points): 32 s on 4 vCPUs (Intel Xeon 6975P-C).", "Together these used 30 vCPU-minutes and 4 s of an H100."]}}